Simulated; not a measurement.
{"formula": "Cd2SnSiAs4", "space_group": "I-4", "property": "relaxed structure and formation energy", "method": {"name": "r²SCAN+rVV10", "program": "dft", "known_error": "On compounds with a large volume per atom in our tests, it missed measured formation enthalpies by 0.06 eV per atom and volumes by 1.7% on average. Its competing phases and elements may have used any of our builds. Put on one zero, their energies agreed within 0.13 meV per atom in nine of ten, but about one magnetic run in fifty ended in another state."}, "notes": ["A learned potential took the relaxation's first steps, and DFT finished it. No distortion of lower symmetry was looked for, except any that an order of spins or orbitals brings, so the crystal may be unstable against one.", "The values with spin–orbit coupling rest on a further run, with no atom moved. All the others leave it out.", "The hull is built from a list of measured and predicted phases of these elements, in the same method. Most of those were relaxed by a learned potential and then loosely by DFT, which in a few left the potential's cell as it was.", "A label such as Cd1 counts that element's sites, in the structure's order.", "Our list of phases has no other structure of this formula, so none was compared."], "caution": "Some of these results are doubtful; see the notes after them.", "structure": {"cell": {"a": 6, "c": 11.447}, "sites": [["Cd", "2a", 0, 0, 0], ["Cd", "2c", 0, 0.5, 0.25], ["Sn", "2b", 0, 0, 0.5], ["Si", "2d", 0, 0.5, 0.75], ["As", "8g", 0.2279, 0.2697, 0.6333]], "relaxed_in": "r²SCAN+rVV10", "before_relaxation": {"source": "a calculated one, made by putting other elements into a structure from the Materials Project or the Crystallography Open Database and relaxing it with the learned potential PET-OMat", "space_group": "I-4", "cell": {"a": 6.094, "c": 11.697}, "sites": [["Cd", "2a", 0, 0, 0], ["Cd", "2c", 0, 0.5, 0.25], ["Sn", "2b", 0, 0, 0.5], ["Si", "2d", 0, 0.5, 0.75], ["As", "8g", 0.228, 0.2706, 0.6334]]}}, "values": {"formation_energy_eV_per_atom": -0.182, "energy_above_hull_meV_per_atom": 2, "cohesive_energy_eV_per_atom": 3.08, "band_gap_eV": 0.58, "gap_is_direct": true, "least_direct_gap_eV": 0.58, "density_g_per_cm3": 5.41, "volume_Å3_per_atom": 25.76, "magnetic_order": "none", "formation_energy_with_spin_orbit_eV_per_atom": -0.182, "band_gap_with_spin_orbit_eV": 0.51, "least_direct_gap_with_spin_orbit_eV": 0.51, "dimensions_of_bonding": 3, "is_polar": false, "nearest_neighbours_Å": {"Si–As": 2.36, "Sn–As": 2.61, "Cd–As": 2.63}, "neighbours": {"Cd1": "4 As at 2.63 Å [CdAs₄ tetrahedron]", "Cd2": "4 As at 2.66 Å [CdAs₄ tetrahedron, angles 105 to 120°]", "Sn": "4 As at 2.61 Å [SnAs₄ tetrahedron]", "Si": "4 As at 2.36 Å [SiAs₄ tetrahedron]", "As": "1 Si at 2.36 Å, 1 Sn at 2.61 Å and 2 Cd at 2.63 and 2.66 Å"}, "lowest_mixture_of_other_formulas": [{"formula": "CdSiAs2", "space_group": "I-42d", "share_of_atoms": 0.5, "formation_energy_eV_per_atom": -0.189, "structure_is_from": "the Materials Project"}, {"formula": "CdSnAs2", "space_group": "I-42d", "share_of_atoms": 0.5, "formation_energy_eV_per_atom": -0.181, "structure_is_from": "the Materials Project"}], "energy_above_that_mixture_meV_per_atom": 2}, "notes_on_the_results": {"notes": ["With a gap as narrow as this crystal's, r²SCAN+rVV10 can put the wrong valley lowest, as it does in Ge.", "Through its 4 As, each Cd shares corners with 4 Cd (Cd–As–Cd 103°), 4 Sn and 4 Si. Through its 4 As, Sn shares corners with 8 Cd and 4 Si. Through its 4 As, Si shares corners with 8 Cd and 4 Sn.", "The formation energy is relative to hcp Cd, grey Sn, diamond Si and grey As.", "The relaxed crystal is itself among the listed phases, one from OQMD.", "No moments survive from a start with parallel spins.", "The band gap is direct, at Γ.", "At its size, the gap in r²SCAN+rVV10 is typically 20 to 40% too narrow, by our tests, and can be under half the real one."]}, "run_times": {"relaxation_and_ground_state": ["r²SCAN+rVV10 single point, 2 runs (8 atoms): 5 s (4×4×4 k-mesh, spin-polarised) and 6 s (200 k-points) on 16 vCPUs (AMD EPYC).", "r²SCAN+rVV10 single point (8 atoms, 6×6×6 k-mesh): 3 s on one H100 GPU.", "r²SCAN+rVV10 single point (8 atoms, 4×4×4 k-mesh): 5 s on 4 vCPUs (AMD EPYC 9R45).", "r²SCAN+rVV10 relaxation (8 atoms, 5×5×5 k-mesh, 5 steps): 14 s on 4 vCPUs (Intel Xeon 6975P-C).", "r²SCAN+rVV10 single point with band energies (8 atoms, 5×5×5 k-mesh, bands at 97 k-points): 3 s on one H100 GPU.", "r²SCAN+rVV10 single point with band energies (8 atoms, 5×5×5 k-mesh, bands at 3 k-points): 11 s on 4 vCPUs (Intel Xeon 6975P-C).", "r²SCAN+rVV10+SOC single point with band energies (8 atoms, 4×4×4 k-mesh, bands at 8 k-points): 16 s on 4 vCPUs (AMD EPYC 9R45).", "Together these used 6.0 vCPU-minutes and 6 s of an H100."]}}